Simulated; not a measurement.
{"material": "amorphous SiO₂", "defect": "V in place of Si", "method": "These results are calculated by density functional theory, in the hybrid HSE06 unless a key names another functional. The film is modelled by 6 periodic cells, with no surface, which were chosen from 12 for a low energy, a wide gap and few dangling bonds. First the learned potential PET-MAD-S 1.6 quenched them from the melt at about 80 K/ps, with springs to keep hot anions from pairing. r²SCAN then aged each by keeping whichever of over 100 local disturbances lowered it, and r²SCAN+rVV10 relaxed it to zero stress. Plain r²SCAN then relaxed its atoms once more. Each site is a random Si atom of a cell. The film only relaxes about the defect, and isn't melted or annealed with it, so an impurity that was there during growth may be bonded otherwise. Our plane-wave PAW DFT code relaxed each charge at fixed volume and spin, first in r²SCAN (500 eV) from distorted starts and from the neighbouring charges' structures, and then in HSE06 (450 eV) from the best of those, at the k-point (¼, ¼, ¼), with Γ too for the band edges. Spin–orbit coupling and zero-point motion are left out. Charged cells have Kumagai and Oba's correction, and vertical levels that of Gake et al., both in our own code, with the film's dielectric constants from perturbation theory in r²SCAN, at Γ in one to three of its cells.", "known_error": "In our tests, mostly on vacancies, H and main-group guests in oxides and nitrides, a site's thermodynamic level in HSE06 moved by 0.05 eV in VASP at the same structures (root mean square), by 0.2 in a cell four times as large, and by 0.2 with 60% more starts, which moved a mean of six sites by 0.1. Most hardly moved, and a few by 1 eV or more. Those starts moved HSE06's vertical levels by 0.4 eV, and formation energies in both HSE06 and r²SCAN by 0.2, apart from two sites in Si₃N₄. Where we compared them, HSE06's gaps of such cells lay from about 1.5 eV under measured ones (SiO₂ and AlN) to about 1 over (Nb₂O₅), so whether a level near an edge is in a real film's gap isn't settled.", "check_against_measurements": "In HSE06, eleven vertical levels in amorphous oxides were 0.9 eV from measured absorption, photoemission and detrapping energies (root mean square), which misses our bar of 0.6, though an absorption also has the attraction that these leave out. The error in a change was 1.2 eV, against 2.1 for predicting none. HSE06's thermodynamic levels in two silicate glasses failed against redox potentials in melts: under 80% of pairs were in order, and changes were worse than predicting none. A melt compensates each charge and these cells don't, and the errors follow the defect's charge, by about 1 eV for each unit.", "warnings": ["Some of these results are doubtful; see the notes after them."], "definitions": "A level is the Fermi level at which two relaxed charges are equal in energy, whatever barrier lies between them. A vertical level keeps the atoms of its first charge, and has no attraction between electron and hole. Each method's edges are its own highest filled and lowest empty levels of the same cell with nothing added. They can be tail states, and they and the film's own traps can lie on the miscoordinated atoms that a fast quench leaves. U is the level at which a charge gains an electron less that at which it loses one. It is given only at sites where every carrier is on or beside the defect, and the spin on the V changes in both steps with no bond between anions made or broken, so its mean needn't be the difference of the mean levels. A carrier counts as spread if under about half of it lies in a sphere of 15 atoms' volume. So small a cell can't hold a shallow, hydrogen-like state. A state with no unpaired electron is spin-restricted. Each method has its own state of each charge, which is the lowest that it found, except that one with a spread carrier has to be 0.7 eV lower to count, and one with a carrier trapped elsewhere 0.5 eV. Charges that weren't tried can be lower, as the film itself can trap further carriers. A bond is any contact within 0.45 Å of the covalent radii's sum that no third atom bridges at over 80°. Formation energies have the Fermi level at the method's own valence edge, and exchange atoms with bcc V and Si. They leave out what the glass itself gained, where undoing the defect shows a gain. If the V held all the change, its formal valence would be the charge plus 4. An atom's spin or share is that in its Voronoi cell.", "charges_tried": ["+1", "0", "−1", "−2"], "site": "1 of 6", "place_angstrom": [1.19, 5.85, 2.94], "bonds_of_the_Si_that_was_there_in_r2scan": "O at 1.61, O at 1.62, O at 1.62, O at 1.62 Å", "the_host_cells_atoms_by_number_of_bonds_in_r2scan": {"O": {"2": 72}, "Si": {"4": 36}}, "structure_before_relaxing_made_from_the_r2scan_host": {"lattice_angstrom": [[11.376, -0.183, 0.083], [-0.183, 11.779, 0.377], [0.083, 0.377, 11.96]], "positions_angstrom": {"O1": [1.97, 9.82, 11.91], "O2": [2.3, 9.64, 4.19], "O3": [10.48, 2.21, 10.49], "O4": [1.3, 4.61, 3.98], "O5": [5.87, 3.27, 6.01], "O6": [4.55, 8.43, 3.78], "O7": [4.61, 11.02, 4.01], "O8": [11.03, 9.3, 10.87], "O9": [1.16, 7.24, 3.78], "O10": [1.61, 10.75, 9.49], "O11": [3.93, 6.27, 11.7], "O12": [4.97, 10.13, 6.44], "O13": [10.45, 5.49, 7.13], "O14": [9.49, 6.19, 12.12], "O15": [6.29, 6.56, 4.25], "O16": [8.74, 8.62, 4.32], "O17": [3.85, 6.69, 9.14], "O18": [0.23, 9.35, 2.57], "O19": [5.28, 1.68, 1.22], "O20": [6.49, 10.69, 10.13], "O21": [9.2, 9.83, 6.56], "O22": [8.81, 4.47, 2.39], "O23": [4.32, 10.02, 8.95], "O24": [0.41, 2.1, 4.07], "O25": [6.4, 5.69, 6.76], "O26": [2.71, 11.08, 7.15], "O27": [5.01, 6.68, 1.91], "O28": [6.47, 3.86, 8.61], "O29": [10.86, 10.85, 0.69], "O30": [0.01, 9.15, 5.22], "O31": [6.12, 5.9, 10.27], "O32": [1.33, 6.48, 8.06], "O33": [1.57, 1.25, 7.79], "O34": [4.58, 4.18, 1.63], "O35": [8.68, 10.7, 11.4], "O36": [2.53, 0.57, 12.23], "O37": [7.26, 2.81, 3.79], "O38": [0.4, 1.68, 1.44], "O39": [8.39, 0.94, 9.36], "O40": [8.34, 3.88, 6.79], "O41": [9.13, 7.06, 2.36], "O42": [0.98, 3.34, 6.29], "O43": [11.14, 4.56, 11.08], "O44": [3.51, 9.99, 1.9], "O45": [5.22, 8.38, 10.73], "O46": [10.27, 3.97, 5.01], "O47": [10.62, 11.44, 3.35], "O48": [2.98, 8.46, 7.41], "O49": [6.85, 8.41, 2.46], "O50": [8.49, 4.7, 10.19], "O51": [8.59, 6.02, 5.35], "O52": [1.84, 8.19, 9.87], "O53": [10.85, 8.11, 7.69], "O54": [10.34, 6.46, 9.56], "O55": [6.0, 0.86, 5.24], "O56": [10.48, 1.89, 7.87], "O57": [2.49, 5.82, 1.98], "O58": [6.36, 3.37, 11.1], "O59": [7.77, 2.43, 1.17], "O60": [2.82, 2.29, 1.79], "O61": [9.56, 1.97, 2.91], "O62": [0.11, 10.85, 7.28], "O63": [9.08, 9.69, 2.03], "O64": [10.58, 11.65, 9.97], "O65": [0.95, 3.55, 8.92], "O66": [7.04, 0.82, 11.59], "O67": [11.23, 5.51, 2.11], "O68": [4.67, 2.54, 3.69], "O69": [4.29, 10.86, 11.42], "O70": [7.08, 10.49, 5.05], "O71": [1.66, 2.88, 11.32], "O72": [7.17, 8.11, 6.27], "Si73": [8.43, 8.43, 2.76], "Si74": [10.99, 1.27, 2.9], "Si75": [2.52, 7.44, 8.6], "Si76": [9.83, 5.47, 10.72], "Si77": [10.29, 10.69, 11.25], "Si78": [1.83, 1.63, 0.7], "Si79": [5.08, 9.95, 10.34], "Si80": [6.75, 4.14, 7.05], "Si81": [5.96, 2.37, 4.67], "Si82": [9.43, 4.84, 6.08], "Si83": [3.73, 9.78, 3.46], "Si84": [5.6, 11.08, 5.29], "Si85": [8.33, 2.94, 2.59], "Si86": [7.11, 6.62, 5.65], "Si87": [11.09, 6.58, 8.14], "Si88": [2.96, 10.51, 0.49], "Si89": [1.41, 11.43, 8.04], "Si90": [4.35, 2.66, 2.11], "Si91": [10.75, 9.39, 6.72], "Si92": [0.4, 3.38, 10.44], "Si93": [3.75, 9.9, 7.46], "Si94": [4.8, 6.82, 10.46], "Si95": [0.4, 3.55, 4.8], "Si96": [1.25, 9.54, 10.5], "Si97": [0.92, 8.83, 3.95], "Si98": [9.98, 1.26, 9.28], "Si99": [6.57, 1.88, 0.26], "Si100": [9.66, 5.68, 1.75], "Si101": [0.66, 2.57, 7.66], "Si102": [8.03, 9.31, 5.59], "Si103": [5.67, 7.51, 3.1], "Si104": [7.53, 11.69, 10.82], "Si105": [10.56, 10.31, 2.19], "Si106": [3.94, 5.63, 1.33], "Si107": [6.88, 4.48, 10.05], "V108": [1.19, 5.85, 2.94]}}, "gap_in_hse06_ev": 7.56, "gap_in_r2scan_ev": 6.42, "levels": [{"charges": "+1/0", "above_valence_edge_in_hse06_ev": 2.63, "below_conduction_edge_in_hse06_ev": 4.93, "above_valence_edge_in_r2scan_ev": 2.26}, {"charges": "0/−1", "above_valence_edge_in_hse06_ev": 4.71, "below_conduction_edge_in_hse06_ev": 2.85, "above_valence_edge_in_r2scan_ev": 4.17}, {"charges": "−1/−2", "above_valence_edge_in_hse06_ev": 8.43, "below_conduction_edge_in_hse06_ev": -0.87, "above_valence_edge_in_r2scan_ev": 7.52, "notes_on_hse06": ["Here it lies above the conduction edge, so charge −2 is at best metastable."]}], "vertical_levels": [{"from_charge": "+1", "to_charge": "0", "above_valence_edge_in_hse06_ev": 3.95, "below_conduction_edge_in_hse06_ev": 3.61}, {"from_charge": "0", "to_charge": "+1", "above_valence_edge_in_hse06_ev": 1.35, "below_conduction_edge_in_hse06_ev": 6.21}, {"from_charge": "0", "to_charge": "−1", "above_valence_edge_in_hse06_ev": 6.02, "below_conduction_edge_in_hse06_ev": 1.54}, {"from_charge": "−1", "to_charge": "0", "above_valence_edge_in_hse06_ev": 3.41, "below_conduction_edge_in_hse06_ev": 4.15}, {"from_charge": "−2", "to_charge": "−1", "above_valence_edge_in_hse06_ev": 6.85, "below_conduction_edge_in_hse06_ev": 0.71}], "u_by_charge_in_hse06_ev": {"0": 2.08, "−1": 3.72}, "states_in_hse06": [{"charge": "+1", "unpaired_electrons": 0, "lowest_of_the_charges_tried_at_fermi_levels": "below 2.63 eV", "formation_energy_in_r2scan_ev": -0.4, "correction_included_in_hse06_ev": 0.47, "bonds_of_the_added_V": "O at 1.69, O at 1.69, O at 1.70, O at 1.70 Å", "unpaired_electrons_tried_in_either_method": [0], "starts": {"HSE06": 1, "r²SCAN": 7}, "largest_force_ev_per_angstrom": 0.013, "relaxed_positions_of_atoms_that_moved_over_0.15_angstrom": {"O6": [4.4, 8.4, 3.74], "O49": [6.76, 8.48, 2.56], "Si97": [0.89, 8.99, 3.99], "Si100": [9.49, 5.72, 1.69]}}, {"charge": "0", "unpaired_electrons": 1, "carriers": "on or beside the defect", "lowest_of_the_charges_tried_at_fermi_levels": "above 2.63 eV and below 4.71 eV", "formation_energy_in_r2scan_ev": 1.86, "bonds_of_the_added_V": "O at 1.76, O at 1.76, O at 1.78, O at 1.78 Å", "atoms_with_most_spin": [{"atom": "V108", "spin": 0.9}], "unpaired_electrons_tried_in_either_method": [1], "starts": {"HSE06": 1, "r²SCAN": 9}, "largest_force_ev_per_angstrom": 0.022, "relaxed_positions_of_atoms_that_moved_over_0.15_angstrom": {"O2": [2.24, 9.81, 4.17], "O4": [1.2, 4.4, 3.95], "O5": [6.1, 3.24, 5.93], "O6": [4.33, 8.36, 3.78], "O9": [1.11, 7.4, 3.77], "O13": [10.45, 5.73, 7.01], "O14": [9.37, 6.27, 12.02], "O15": [6.13, 6.56, 4.32], "O18": [0.1, 9.56, 2.67], "O20": [6.52, 10.64, 9.99], "O22": [8.54, 4.48, 2.21], "O24": [0.24, 1.94, 4.36], "O29": [10.73, 10.92, 0.74], "O34": [4.78, 4.22, 1.58], "O36": [2.74, 0.64, 12.13], "O37": [7.49, 2.56, 3.74], "O38": [0.78, 1.23, 1.84], "O40": [8.42, 3.99, 6.97], "O41": [8.83, 7.05, 2.29], "O47": [10.15, 11.56, 3.38], "O49": [6.71, 8.56, 2.68], "O51": [8.47, 5.94, 5.28], "O53": [10.96, 8.25, 7.79], "O59": [7.93, 2.16, 1.13], "O60": [2.98, 2.39, 1.72], "O61": [9.95, 2.37, 2.64], "O62": [0.05, 10.99, 7.3], "O65": [0.98, 3.48, 9.08], "O67": [10.98, 5.55, 2.1], "O68": [4.87, 2.59, 3.63], "O71": [1.42, 2.86, 11.58], "Si78": [1.95, 1.57, 0.8], "Si81": [6.14, 2.31, 4.61], "Si85": [8.45, 2.9, 2.47], "Si90": [4.51, 2.71, 2.06], "Si95": [0.33, 3.47, 4.92], "Si97": [0.86, 8.99, 3.98], "Si100": [9.43, 5.72, 1.67], "Si105": [10.36, 10.42, 2.24]}}, {"charge": "−1", "unpaired_electrons": 2, "carriers": "on or beside the defect", "lowest_of_the_charges_tried_at_fermi_levels": "above 4.71 eV", "formation_energy_in_r2scan_ev": 6.03, "correction_included_in_hse06_ev": 0.36, "bonds_of_the_added_V": "O at 1.86, O at 1.87, O at 1.88, O at 1.88 Å", "atoms_with_most_spin": [{"atom": "V108", "spin": 1.8}], "unpaired_electrons_tried_in_either_method": [0, 2], "starts": {"HSE06": 1, "r²SCAN": 15}, "largest_force_ev_per_angstrom": 0.028, "relaxed_positions_of_atoms_that_moved_over_0.15_angstrom": {"O2": [2.29, 9.83, 4.19], "O3": [10.28, 2.29, 10.53], "O4": [1.33, 4.3, 3.99], "O5": [6.06, 3.22, 5.9], "O6": [4.34, 8.33, 3.74], "O9": [1.04, 7.45, 3.96], "O11": [4.07, 6.22, 11.65], "O13": [10.4, 5.67, 7.09], "O14": [9.26, 6.25, 12.01], "O18": [0.17, 9.61, 2.69], "O22": [8.49, 4.46, 2.19], "O24": [0.2, 1.9, 4.42], "O27": [5.19, 6.73, 1.82], "O29": [10.74, 10.94, 0.76], "O30": [0.02, 9.51, 5.3], "O31": [6.15, 5.85, 10.11], "O34": [4.83, 4.23, 1.59], "O36": [2.7, 0.62, 12.14], "O37": [7.48, 2.53, 3.73], "O38": [0.81, 1.21, 1.92], "O41": [8.76, 7.01, 2.31], "O42": [0.97, 3.39, 6.45], "O45": [5.29, 8.33, 10.6], "O47": [10.11, 11.55, 3.39], "O49": [6.73, 8.6, 2.72], "O50": [8.51, 4.72, 10.01], "O53": [10.97, 8.21, 7.72], "O57": [2.69, 5.84, 1.95], "O58": [6.52, 3.37, 11.1], "O59": [7.93, 2.12, 1.14], "O60": [2.98, 2.41, 1.66], "O61": [9.95, 2.35, 2.65], "O62": [0.0, 10.99, 7.45], "O64": [10.63, 11.74, 10.1], "O65": [0.94, 3.48, 9.12], "O66": [6.99, 0.75, 11.45], "O67": [10.94, 5.52, 2.02], "O68": [4.85, 2.54, 3.6], "O71": [1.32, 2.82, 11.62], "Si74": [11.01, 1.23, 3.07], "Si78": [1.92, 1.56, 0.83], "Si81": [6.11, 2.29, 4.58], "Si85": [8.44, 2.88, 2.46], "Si90": [4.5, 2.72, 2.03], "Si91": [10.74, 9.52, 6.81], "Si92": [0.24, 3.39, 10.58], "Si95": [0.39, 3.46, 4.92], "Si97": [0.88, 9.02, 4.03], "Si100": [9.42, 5.69, 1.66], "Si105": [10.39, 10.41, 2.27], "Si106": [4.1, 5.65, 1.3]}}, {"charge": "−2", "unpaired_electrons": 3, "carriers": "on or beside the defect", "formation_energy_in_r2scan_ev": 13.55, "correction_included_in_hse06_ev": 1.58, "bonds_of_the_added_V": "O at 1.98, O at 1.99, O at 2.03, O at 2.07 Å", "atoms_with_most_spin": [{"atom": "V108", "spin": 2.69}], "other_minima": [{"uncorrected_energy_over_this_in_hse06_ev": 0.66, "unpaired_electrons": 1, "carriers": "some spread over the cell"}], "unpaired_electrons_tried_in_either_method": [1, 3], "starts": {"HSE06": 2, "r²SCAN": 14}, "largest_force_ev_per_angstrom": 0.027, "relaxed_positions_of_atoms_that_moved_over_0.15_angstrom": {"O2": [2.38, 9.82, 4.26], "O3": [10.17, 2.34, 10.48], "O4": [1.39, 3.92, 3.83], "O5": [5.99, 3.26, 5.86], "O6": [4.41, 8.33, 3.65], "O7": [4.77, 10.92, 3.96], "O9": [0.81, 7.61, 4.0], "O10": [1.65, 10.85, 9.64], "O14": [9.21, 6.31, 12.0], "O18": [0.33, 9.88, 2.69], "O22": [8.4, 4.46, 2.12], "O24": [0.0, 1.77, 4.53], "O26": [2.57, 11.02, 7.2], "O27": [5.39, 6.71, 1.76], "O29": [10.73, 11.03, 0.73], "O30": [0.05, 9.81, 5.29], "O34": [4.94, 4.19, 1.52], "O37": [7.44, 2.54, 3.72], "O38": [0.79, 1.23, 2.0], "O39": [8.35, 0.83, 9.22], "O41": [8.68, 6.96, 2.36], "O43": [10.98, 4.68, 11.04], "O47": [9.97, 11.6, 3.3], "O49": [6.79, 8.69, 2.7], "O50": [8.47, 4.82, 9.97], "O53": [10.95, 8.15, 7.53], "O54": [10.29, 6.66, 9.54], "O57": [2.94, 5.82, 2.28], "O58": [6.55, 3.35, 11.05], "O59": [7.9, 2.08, 1.14], "O60": [2.97, 2.46, 1.56], "O61": [9.91, 2.39, 2.65], "O62": [-0.02, 10.93, 7.62], "O63": [9.18, 9.51, 1.93], "O64": [10.6, 11.79, 10.1], "O65": [0.89, 3.46, 9.12], "O66": [6.97, 0.74, 11.42], "O67": [10.89, 5.5, 2.02], "O68": [4.82, 2.51, 3.55], "O71": [1.18, 2.8, 11.64], "Si74": [10.93, 1.24, 3.1], "Si76": [9.72, 5.63, 10.66], "Si78": [1.84, 1.58, 0.85], "Si81": [6.07, 2.3, 4.56], "Si85": [8.41, 2.9, 2.44], "Si89": [1.37, 11.48, 8.19], "Si90": [4.49, 2.73, 1.97], "Si91": [10.75, 9.57, 6.8], "Si92": [0.15, 3.41, 10.57], "Si95": [0.41, 3.34, 4.88], "Si97": [0.89, 9.15, 4.05], "Si100": [9.4, 5.69, 1.66], "Si104": [7.5, 11.61, 10.7], "Si105": [10.43, 10.47, 2.23], "Si106": [4.19, 5.65, 1.39], "V108": [1.14, 5.83, 3.08]}}], "notes_on_the_results": {"warnings": ["HSE06 often shares a hole between two O in silica, as at five of our six sites of Al there, where spin resonance finds it on one."]}}